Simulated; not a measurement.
{"formula": "LaMg2PtGe", "space_group": "I4mm", "property": "optical response and colour of a metal", "method": {"name": "r²SCAN", "program": "dft", "known_error": "In our tests on 21 metals, its reflectance near 633 nm missed the measured one by 4 percentage points in the median, but by 19 to 28 in copper, TiN and AuAl₂, and in an earlier test by 38 in VN."}, "notes": ["The spectrum is that of independent particles, without local fields or spin–orbit coupling. The free electrons' damping isn't calculated, but taken as 0.1 eV. The transitions between bands are smeared by 0.1 eV, and their lifetimes, which would smooth peaks and dips, are left out.", "A reflectance is a flat surface's at normal incidence, and the colour is that of its mirror reflection in daylight. They and ε are means over polarisations. The film is free-standing and has that mean ε, and the sunlight is AM1.5G. The sphere is far smaller than the wavelength, and a value for a range is a mean over photon energy. The dip is the lowest clear local minimum from 390 to 750 nm, and its place is only rough.", "r²SCAN misplaces the f levels of La, so the transitions from or to them are unreliable.", "The lowest plasmon is taken as the first energy at which ε₁ rises through zero with an ε₂ under 2, or under 5 if that zero is sharp. The strongest peak of energy loss can lie far higher. Over 8 eV ε₁ often grazes zero, so the plasmon can be many eV wide, and another zero could have counted. Its energy hasn't been tested against measurement."], "values": {"unscreened_plasma_energy_of_free_electrons_eV": 4.38, "least_unscreened_plasma_energy_over_polarisations_eV": 4.22, "polarisation_of_plasmon_and_onset": "none, as they are those of the mean ε", "lowest_plasmon_eV": 12.34, "interband_onset_eV": null, "reflectance_percent": {"450 nm": 53, "550 nm": 58, "633 nm": 62, "650 nm": 62}, "permittivity_at_633_nm": {"ε1": -6.5, "ε2": 26}, "dip_in_reflectance": {"wavelength_nm": 510, "reflectance_percent": 50}, "interband_ε2": {"0.5 eV": 13, "0.75 eV": 10, "1 eV": 16, "1.25 eV": 21, "1.5 eV": 26, "2 eV": 24, "3 eV": 11, "5 eV": 7.3}, "plasmonic_quality_−ε1/ε2_at_633_nm": 0.25, "colour_CIELAB": {"L*": 80, "a*": 5, "b*": 4, "C*": 6}, "sunlight_absorbed_by_an_opaque_piece_percent": 44, "daylight_through_a_10_nm_film_percent": 26, "width_of_hyperbolic_range_eV": 0.0, "absorption_of_a_small_sphere_in_water_um2_per_um3": {"400 to 700 nm": 17, "700 to 1350 nm": 4.8}, "mean_interband_ε2_from_800_to_2500_nm": 17}, "structure": {"cell": {"a": 4.291, "c": 11.852}, "sites": [["La", "2a", 0, 0, 0], ["Mg", "4b", 0, 0.5, 0.2447], ["Pt", "2a", 0, 0, 0.381], ["Ge", "2a", 0, 0, 0.5949]], "relaxed_in": "r²SCAN", "starting_structure": "a calculated one from the Open Quantum Materials Database"}, "ground_state": {"method": "r²SCAN", "program": "dft", "energy_above_hull_meV_per_atom": 0, "magnetic_order": "none"}, "notes_on_the_results": {"notes": ["The free electrons' plasma energy is 4.38 eV (4.2 across c and 4.7 along c). The mean ε₁ first rises through zero at 0.85 eV, but with an ε₂ of 15 that is too damped to count as a plasmon. The lowest zero that is sharp, or has little loss, is the plasmon at 12.34 eV.", "Up to 8 eV, the mean ε₂ of the transitions between bands has a local peak of 31 at 1.8 eV. It is already over 1 at 0.3 eV, the lowest energy that is looked at, so no onset is given. A clear window, in which it stays under 1 just above the plasmon, is looked for only where the plasmon lies under 5 eV.", "At 633 nm, depending on the polarisation, it reflects 60% across c and 67% along c, a contrast of 7 points.", "The absorption of a small sphere of it in water has no strong, clear peak between 0.5 and 5 eV, but rises to 67 μm² per μm³ by 5 eV. The sphere's plasmon needs ε₁ near −3.5 and a small ε₂.", "From 4.26 eV to 4.69 eV, ε₁ is negative for one polarisation and positive for another, and that is the widest of several such stretches. But to count as hyperbolic it has to be larger in size than ε₂ in both, and no such range is 0.05 eV wide. Within that stretch it comes nearest at 4.48 eV, where ε is −1.1 + 7.0i across c and 0.99 + 7.1i along c."]}, "run_times": {"this_property": ["r²SCAN single point with independent-particle optics (5 atoms, 576 k-points, 82 bands, k·p interpolation between the k-points): 58 s on 4 vCPUs (AMD EPYC)."]}}